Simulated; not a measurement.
{"formula": "AuBS2", "space_group": "C2/c", "property": "Seebeck coefficient against doping and temperature", "of": {"carriers": "electrons"}, "method": {"name": "Boltzmann equation at a constant relaxation time, on r²SCAN's bands with spin–orbit coupling and without rVV10", "program": "The DFT code and BoltzTraP2 26.3.1", "known_error": "In our only tests with gaps over 1 eV in r²SCAN, on three oxides and TiCoSb, whose gaps reach 2.2 eV, it fell short of all 14 measured coefficients, typically by a third."}, "notes": ["BoltzTraP2 interpolated the bands from 456 k-points that symmetry leaves distinct, and misses further points near the edges by about 1 meV.", "Each mass is that of one parabolic band with as many electrons and the same conductivity or Seebeck coefficient.", "The values without an axis are for grains of all orientations side by side. In so low a symmetry the axes are the conductivity's principal ones, which are found anew at each doping and temperature.", "While one sign of carrier conducts, the coefficient depends on how the relaxation time changes with energy, and not on its length. The second set of values has scattering in proportion to the density of states, which in doped crystals missed measurements by more, nearly always falling short, and sometimes had the wrong sign.", "The highest power factor is sought among the dopings of 10¹⁷ to 10²¹ per cm³ that give the coefficient the carriers' own sign, and leave the Fermi level within 0.5 eV of the gap.", "Doping only moves the Fermi level in the static crystal's bands, which is crude at 10²¹ per cm³. Phonon drag and polarons are left out, and whether the crystal can be so doped or so heated isn't calculated.", "The remaining notes are on the crystal's structure and ground state.", "The gap in r²SCAN+rVV10 is typically 20 to 30% too narrow, by our tests."], "caution": "Some of these results are doubtful; see the notes after them.", "structure": {"cell": {"a": 7.129, "b": 9.767, "c": 5.203, "beta": 113.86}, "sites": [["Au", "4e", 0, 0.0742, 0.25], ["B", "4e", 0, 0.4957, 0.25], ["S", "8f", 0.1489, 0.3944, 0.5882]], "relaxed_in": "r²SCAN+rVV10", "starting_structure": "a calculated one from the Alexandria database"}, "values": {"net_doping_per_cm3": [1e+18, 1e+19, 1e+20, 1e+21], "seebeck_coefficient_microvolt_per_K": {"300 K": [-649, -451, -257, -88], "600 K": [-726, -527, -330, -138], "900 K": [-762, -564, -366, -169]}, "seebeck_coefficient_with_scattering_by_density_of_states_microvolt_per_K": {"300 K": [-595, -398, -214, -83], "600 K": [-702, -504, -309, -132], "900 K": [-744, -548, -351, -159]}, "seebeck_coefficient_by_axis_microvolt_per_K": {"best conducting": {"300 K": [-653, -455, -262, -90], "600 K": [-729, -530, -333, -140], "900 K": [-764, -567, -368, -172]}, "second": {"300 K": [-627, -430, -236, -75], "600 K": [-706, -507, -310, -148], "900 K": [-774, -577, -379, -180]}, "third": {"300 K": [-668, -470, -275, -95], "600 K": [-740, -542, -344, -123], "900 K": [-742, -544, -346, -151]}}, "conductivity_over_relaxation_time_1e18_per_ohm_m_s": {"300 K": [0.019, 0.19, 1.9, 19], "600 K": [0.019, 0.19, 1.9, 19], "900 K": [0.019, 0.19, 1.9, 18]}, "conductivity_over_relaxation_time_by_axis_1e18_per_ohm_m_s": {"best conducting": {"300 K": [0.031, 0.31, 3.1, 31], "600 K": [0.031, 0.31, 3.1, 31], "900 K": [0.031, 0.31, 3.1, 31]}, "second": {"300 K": [0.017, 0.17, 1.6, 13], "600 K": [0.014, 0.14, 1.3, 13], "900 K": [0.013, 0.13, 1.3, 13]}, "third": {"300 K": [0.011, 0.11, 1.1, 12], "600 K": [0.012, 0.12, 1.2, 12], "900 K": [0.012, 0.12, 1.2, 11]}}, "undoped_seebeck_coefficient_microvolt_per_K": {"900 K": 273}, "undoped_seebeck_coefficient_with_scattering_by_density_of_states_microvolt_per_K": {"900 K": 674}, "undoped_seebeck_coefficient_by_axis_microvolt_per_K": {"best conducting": {"900 K": 246}, "second": {"900 K": 453}, "third": {"900 K": 13}}, "undoped_conductivity_over_relaxation_time_1e18_per_ohm_m_s": {"900 K": 0.00084}, "undoped_conductivity_over_relaxation_time_by_axis_1e18_per_ohm_m_s": {"best conducting": {"900 K": 0.0013}, "second": {"900 K": 0.0008}, "third": {"900 K": 0.00041}}, "undoped_carriers_of_each_sign_per_cm3": {"900 K": 1.6e+16}, "fermi_level_above_the_conduction_band_bottom_eV": {"300 K": [-0.13, -0.07, 0.0, 0.1], "600 K": [-0.31, -0.19, -0.07, 0.09], "900 K": [-0.51, -0.33, -0.15, 0.07]}, "conductivity_mass_in_electron_masses": {"300 K": [1.5, 1.5, 1.5, 1.5], "600 K": [1.5, 1.5, 1.5, 1.5], "900 K": [1.5, 1.5, 1.5, 1.5]}, "seebeck_mass_in_electron_masses": {"300 K": [3.3, 3.3, 3.3, 3.1], "600 K": [3.0, 3.0, 3.0, 2.7], "900 K": [2.7, 2.7, 2.7, 2.4]}, "highest_power_factor_over_relaxation_time_1e10_W_per_m_K2_s": {"300 K": 17, "600 K": 37, "900 K": 52}, "doping_at_that_power_factor_per_cm3": {"300 K": 4e+20, "600 K": 7e+20, "900 K": 1e+21}, "seebeck_coefficient_at_that_power_factor_microvolt_per_K": {"300 K": -148, "600 K": -163, "900 K": -173}, "gap_of_these_bands_eV": 1.56}, "ground_state": {"method": "r²SCAN+rVV10", "program": "dft", "energy_above_hull_meV_per_atom": 74, "magnetic_order": "none"}, "notes_on_the_results": {"notes": ["The bands have a gap of 1.56 eV, against a gap of 1.64 eV without spin–orbit coupling.", "Within 0.3 eV of their bottom, the conduction bands have minima at the zone-boundary point k = (0.5, 0.5, −0.5) (2 valleys). Here k is in the reciprocal axes of the conventional cell. Valleys with a barrier of under 15 meV between them count as one.", "The undoped values hang on the gap, and the coefficient above all on the assumption that electrons and holes have the same relaxation time. At 900 K they hold only for a perfect crystal, since a real one's defects can outnumber so few carriers. At 900 K the coefficient can be tens of μV/K off, since the sums count no state over 18 kT from the Fermi level. At 300 and 600 K the gap is too wide for the sums to give them."]}, "run_times": {"this_property": ["r²SCAN single point, 2 runs (8 atoms): 7 s (60 k-points) and 12 s (252 k-points) on 4 vCPUs (AMD EPYC).", "r²SCAN single point with band energies, 3 runs (8 atoms, 60 k-points): from 6 s (bands at 15 k-points) to 15 s (bands at 131 k-points) on 4 vCPUs (AMD EPYC), summing to 30 s.", "r²SCAN+SOC single point with band energies, 3 runs (8 atoms, 60 k-points): from 7 s (bands at 76 k-points) to 69 s (bands at 299 k-points) on 16 vCPUs (AMD EPYC), summing to 89 s.", "BoltzTraP2, band interpolation and Boltzmann transport (8 atoms, 5 bands, 456 irreducible k-points): 11 s on 4 vCPUs (AMD EPYC).", "BoltzTraP2, band interpolation and search for valleys (8 atoms, 5 bands, 456 irreducible k-points): 9 s on 4 vCPUs (AMD EPYC).", "Together these used 28 vCPU-minutes."]}}